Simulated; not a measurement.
{"formula": "SrLaCuTe3", "space_group": "Pnma", "property": "band gap", "method": {"name": "HSE06, without phonons or spin–orbit coupling, but for the values that name the coupling", "program": "dft", "known_error": "In our tests on 80 compounds of Cu or Ag, HSE06 missed the measured gap by 0.35 eV on average, and was usually too narrow."}, "notes": ["The change that spin–orbit coupling makes to the gap is from HSE06 made self-consistent with it.", "HSE06's band edges weren't searched for again with the coupling, so its gap with that may really be narrower."], "caution": "The crystal's structure or ground state is in some doubt; see the notes after the results.", "values": {"band_gap_eV": 1.38, "gap_type": "direct", "valence_top_at": "Γ", "conduction_bottom_at": "Γ", "least_direct_gap_eV": 1.38, "band_gap_with_spin_orbit_eV": 1.15, "least_direct_gap_with_spin_orbit_eV": 1.15}, "structure": {"cell": {"a": 11.88, "b": 4.427, "c": 14.418}, "sites": [["Sr", "4c", 0.2165, 0.25, -0.0004], ["La", "4c", 0.4812, 0.25, 0.2375], ["Cu", "4c", 0.2639, 0.25, 0.7201], ["Te", "4c", 0.102, 0.25, 0.5962], ["Te", "4c", 0.2376, 0.25, 0.3274], ["Te", "4c", 0.4458, 0.25, 0.6129]], "relaxed_in": "r²SCAN+rVV10", "starting_structure": "a calculated one from the Open Quantum Materials Database"}, "ground_state": {"method": "r²SCAN+rVV10", "program": "dft", "energy_above_hull_meV_per_atom": 37, "band_gap_eV": 1.04, "band_gap_with_spin_orbit_eV": 0.87, "magnetic_order": "none"}, "notes_on_the_results": {"notes": ["The remaining notes are on the crystal's structure and ground state.", "The ground state's band edges weren't searched for again with spin–orbit coupling, so its gap with that may be too wide."]}, "run_times": {"this_property": ["HSE06 single point with band energies (24 atoms, 12 k-points, bands at 2 k-points): 61 s on 32 vCPUs (Intel Xeon).", "HSE06 single point (24 atoms, 6 k-points): 16 s on 16 vCPUs (AMD EPYC).", "HSE06+SOC single point (24 atoms, 6 k-points): 3.9 min on 32 vCPUs (Intel Xeon).", "Together these used 2.7 vCPU-hours."]}}